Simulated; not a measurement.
{"formula": "La5YP6", "space_group": "C2/m", "property": "Bader charges", "method": {"name": "r²SCAN+rVV10, with Bader's analysis of the density", "program": "our DFT code", "known_error": "In our tests on over 100 crystals, our DFT code's and VASP's mean charges of an element differed by 0.01 e in the median, and by about 0.3 e at most, in perchlorates, where our DFT code's match a calculation with all the electrons."}, "notes": ["A Bader charge is not an oxidation state: in a salt it's usually smaller, and in an alloy it also counts how the atoms share the space.", "Our own script averages the atoms' charges, and gives any maximum of the density on a bond between two like atoms of a non-metal or metalloid to those atoms.", "Electrons between the atoms, as in an electride, count as an atom's unless the density has a maximum there."], "caution": "The crystal's structure or ground state is in some doubt; see the notes after the results.", "structure": {"cell": {"a": 7.336, "b": 12.705, "c": 7.335, "beta": 109.48}, "sites": [["La", "2a", 0, 0, 0], ["La", "4g", 0, 0.3326, 0], ["La", "4h", 0, 0.1664, 0.5], ["Y", "2d", 0, 0.5, 0.5], ["P", "4i", 0.2566, 0, 0.7458], ["P", "8j", 0.2445, 0.3372, 0.7452]], "relaxed_in": "r²SCAN+rVV10", "starting_structure": "a calculated one from the Alexandria database"}, "values": {"mean_charges_e": {"La": 1.71, "Y": 1.88, "P": -1.74}, "mean_basin_volumes_Å3": {"La": 22.1, "Y": 16.1, "P": 32.6}}, "ground_state": {"method": "r²SCAN+rVV10", "program": "our DFT code", "energy_above_hull_meV_per_atom": 15, "magnetic_order": "none"}, "notes_on_the_results": {"notes": ["The remaining notes are on the crystal's structure and ground state.", "The ground state's bands, in r²SCAN+rVV10, touch or overlap only slightly, and that functional can close a real gap."]}, "run_times": {"this_property": ["Our DFT code, r²SCAN+rVV10 single point with Bader charges (12 atoms, 288 k-points): 23 s on 16 vCPUs (AMD EPYC)."]}}